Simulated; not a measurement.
{"formula": "BaNi3Ge2", "space_group": "P6_3/mmc", "property": "relaxed structure and formation energy", "method": {"name": "r²SCAN", "program": "dft", "known_error": "On alloys and other crystals with few anions or none in our tests, it missed measured formation enthalpies by 0.05 eV per atom and volumes by 1.5% on average. Its competing phases and elements may have used any of our builds. Put on one zero, their energies agreed within 0.13 meV per atom in nine of ten, but about one magnetic run in fifty ended in another state."}, "notes": ["A learned potential took the relaxation's first steps, and DFT finished it. No distortion of lower symmetry was looked for, except any that an order of spins or orbitals brings, so the crystal may be unstable against one.", "The hull is built from a list of measured and predicted phases of these elements, in the same method. Most of those were relaxed by a learned potential and then loosely by DFT, which in a few left the potential's cell as it was.", "In our tests the cohesive energies of 22 transition metals missed by 0.4 eV per atom on average, and a compound carries its elements' errors in proportion.", "The states at the Fermi level are averaged over about 0.1 eV.", "A label such as Ni1 counts that element's sites, in the structure's order.", "The formation energy is relative to bcc Ba, ferromagnetic fcc Ni and diamond Ge.", "Our list of phases has no other structure of this formula, so none was compared."], "structure": {"cell": {"a": 4.036, "c": 15.078}, "sites": [["Ba", "2b", 0, 0, 0.25], ["Ni", "2a", 0, 0, 0], ["Ni", "4f", "1/3", "2/3", 0.0649], ["Ge", "4f", "1/3", "2/3", 0.5908]], "relaxed_in": "r²SCAN", "before_relaxation": {"source": "a calculated one from the Alexandria database", "space_group": "P6_3/mmc", "cell": {"a": 4.079, "c": 15.179}, "sites": [["Ba", "2b", 0, 0, 0.25], ["Ni", "2a", 0, 0, 0], ["Ni", "4f", "1/3", "2/3", 0.0632], ["Ge", "4f", "1/3", "2/3", 0.5933]]}}, "values": {"formation_energy_eV_per_atom": -0.414, "energy_above_hull_meV_per_atom": 22, "cohesive_energy_eV_per_atom": 4.37, "band_gap_eV": 0.0, "states_at_fermi_level_per_eV_per_atom": 0.54, "unenhanced_sommerfeld_coefficient_mJ_per_K2_per_mol_of_atoms": 1.27, "density_g_per_cm3": 7.16, "volume_Å3_per_atom": 17.72, "magnetic_order": "none", "dimensions_of_bonding": 3, "is_polar": false, "nearest_neighbours_Å": {"Ni–Ge": 2.35, "Ni–Ni": 2.53, "Ba–Ge": 3.34}, "neighbours": {"Ba": "6 Ge at 3.34 Å, 8 Ni (6 at 3.64 and 2 at 3.77 Å) and 6 Ba at 4.04 Å", "Ni1": "6 Ni at 2.53 Å and 6 Ge at 2.70 Å", "Ni2": "4 Ge (1 at 2.35 and 3 at 2.36 Å), 3 Ni at 2.53 Å and 3 Ba at 3.64 Å [3 more Ni at 3.04 Å]", "Ge": "7 Ni (1 at 2.35, 3 at 2.36 and 3 at 2.70 Å) and 3 Ba at 3.34 Å"}, "shortest_distances_of_other_pairs_Å": {"Ge–Ge": 3.6}, "lowest_mixture_of_other_formulas": [{"formula": "BaNi2Ge2", "space_group": "Cmcm", "share_of_atoms": 0.417, "formation_energy_eV_per_atom": -0.522, "structure_is_by_analogy": true}, {"formula": "Ni3Ge", "space_group": "Pm-3m", "share_of_atoms": 0.333, "formation_energy_eV_per_atom": -0.244, "structure_is_from": "the Materials Project"}, {"formula": "BaNiGe", "space_group": "Pnma", "share_of_atoms": 0.25, "formation_energy_eV_per_atom": -0.548}], "energy_above_that_mixture_meV_per_atom": 22}, "notes_on_the_results": {"notes": ["The relaxed crystal is itself among the listed phases, one built by analogy with a form of SrNi₃Ge₂.", "No lower state came from starting with parallel or opposed spins."]}, "run_times": {"relaxation_and_ground_state": ["The learned potential PET-OMat, first guess at the structure, which DFT may not use (12 atoms): 8 s on 4 vCPUs (AMD EPYC).", "r²SCAN single point, 9 runs (12 atoms): from 13 s (243 k-points, light settings) to 28 s (576 k-points) on 4 vCPUs (AMD EPYC), summing to 3.0 min.", "r²SCAN single point, 3 runs (24 atoms, spin-polarised, light settings): from 40 s (162 k-points) to 44 s (150 k-points) on 16 vCPUs (AMD EPYC), summing to 2.1 min.", "r²SCAN relaxation (12 atoms, 243 k-points, 6 steps): 10 s on 16 vCPUs (AMD EPYC).", "r²SCAN single point with band energies (12 atoms, 300 k-points, bands at 108 k-points): 16 s on 16 vCPUs (AMD EPYC).", "Together these used 53 vCPU-minutes."]}}